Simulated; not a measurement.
{"step": "Ru(tmm)(CO)3* + O* → Ru(tmm)(CO)2* + CO2*", "covered_by": "O*, 16 in the cell, or 10.1 a nm²", "abbreviations": {"tmm": "trimethylenemethane, C4H6"}, "face": "Ru(0001)", "about": "Part of a network of reactions for the thermal atomic layer deposition of Ru on itself. The slab was cut from the crystal at rev-vdW-DF2's lattice (a = 2.711, c = 4.276 Å), and is 6.4 Å thick, with its lowest 50% of atoms held. In rev-vdW-DF2's tests of this slab with Cl, CO and an adatom, a finer k-mesh than the energies' moved an energy of adsorption by up to 0.01 eV (0.5%), a wider cell (where the site was the same) by 0.01 eV (0.6%), and more held layers by 0.07 eV (3.3%), where the percentages are of those energies' mean size.", "method": "Plane-wave PAW DFT in our DFT code. rev-vdW-DF2 made the structures and vibrations, from starts that learned potentials proposed, and r²SCAN+rVV10, optB88-vdW and RPBE are single points on those structures. optB88-vdW is close kin to rev-vdW-DF2, so their agreement shows little. RPBE has no dispersion, so it binds large fragments too weakly, to the slab and to each other. A star marks what is adsorbed. Energies are electronic, with no zero-point energy unless they say so. PET-MAD ran with D3 dispersion. The slab is Ru100, with its lowest 50 atoms held, in a cell of 1.59 nm² by 27.5 Å, with a dipole correction. Its k-mesh is 2×2 shifted for structures and 3×3 shifted for energies, which are extrapolated from a Gaussian smearing of 0.2 eV. Each energy had a search for lower electronic states. rev-vdW-DF2's also tested for a magnet, and the other methods have spin only where it found one. In a bond or a structure the slab's atoms are marked (s) and the layer's (l), and z is from the slab's highest atom under the layer alone. Atoms count as bonded within 1.22 times the sum of their covalent radii plus 0.1 Å, and hollows of different stacking aren't told apart. Wavenumbers are with the slab held still, so by the reduced mass the stretch of a bond to one of its atoms is too low, by up to about half where that atom is much the lighter. The layer is held still too, so the stretch of a heavy atom's bond to one of its light atoms can be several times too low. The layer's copies are spectators, and whatever the equation names is added to them. Every structure has that same count, which stay whole on the slab but are arranged anew, and its energy is taken against the layer alone, as its own search arranged it, which needn't be the lowest way. What is added can squeeze the spectators into the rest of a small cell, which can cost more than on a wide face at this coverage. Only a metal atom that is added, bare or in a complex, may bond to spectators, and not if one of its ligands is their like. Any other bond to one counts as another species, and so as another step. Whether such a layer would form, or last at a process's temperature, isn't tested here. Each reactant and product is at its lowest found, in a cell of its own with the whole layer. But Ru(tmm)(CO)3* was sought by landing the free molecule, so a lower form may lie behind a barrier. A path may pass through such a form, and the values still count from the given one.", "the_layer_alone_in_rev-vdW-DF2": {"copies_by_their_bonds": {"O to 3 Ru": 16}}, "search": "The learned potential PET-MAD began 18 scans and 40 guesses with the bonds half made, tried tops in 80 further arrangements of the spectators, and refined the lowest. Another search began from a low pose of Ru(tmm)(CO)3* that DFT had relaxed. DFT tried only the lowest few paths, and a lower one may exist. Moves between sites, of the spectators too, are taken to be faster than the step.", "known_errors": ["Against 15 barriers of small molecules on Ru, Rh, Ir and NiAl, derived from measurements (three are those of functionals that match molecular beams, one of them RPBE), the mean absolute error was 0.41 eV (46% of the mean size) in rev-vdW-DF2, 0.50 (55%) in r²SCAN+rVV10, 0.35 (39%) in optB88-vdW and 0.16 (18%) in RPBE. On average rev-vdW-DF2 put the 7 from the gas 0.56 eV (77%) too low, the 5 splittings on the surface 0.29 eV (31%) too low and the 3 recombinations 0.28 eV (22%) too high. In rev-vdW-DF2, 29 differences between them of over 0.2 eV (0.87 on average) were 58% off, and 86% had the right sign. So rev-vdW-DF2 missed our pass mark (0.2 eV and 25%, with differences under 50% off and 85% right in sign). RPBE met it. Trends between faces are barely tested. No measured case had a halogen, a precursor or a large ligand, or was on Mo or a silicide.", "In all 26 whole reactions that were checked against tabulated enthalpies (of metal halides, carbonyls and RuO₄), all four methods put the way from the gaseous precursor to the film too far uphill, by a mean 1.6 to 1.9 eV a molecule (47% to 57% of the mean size). Their spread doesn't show this error, and how it's shared among the steps is unknown.", "That check is of clean faces. Among spectators only two values were checked, water's binding among O on Ru and CO's barrier to burning among O on Rh (with 0.44 of a layer, against the measured 0.5), and the mean absolute error was 0.18 eV (20% of the mean size) in rev-vdW-DF2, 0.33 (37%) in r²SCAN+rVV10, 0.18 (21%) in optB88-vdW and 0.27 (30%) in RPBE. These are too few for a pass.", "A lower arrangement may exist. A fragment that is no step's reactant has seldom had such a start.", "Of 161 random states and tops on covered faces, a search twice as long from another seed found one lower by over 0.1 eV for 29 (18%), by 1.12 eV at most, and only a higher one for 25. It found one for 1 of the 2 that had none.", "In 14 random cases with no spin in the narrower cells, VASP's r²SCAN+rVV10 gave the saddles' heights over their two ends within 0.008 eV of this program's on average (1.0% of their mean size), and 0.04 eV at worst."], "outcome": "The top is a saddle that was converged on DFT's forces, with a negative curvature along its mode. DFT relaxations from its two sides gave the structures before and after it. Those could stop at 0.05 eV/Å, so either may be a shelf and no true minimum. It's the highest point of a path of several stages, not all of which DFT followed.", "top_above_the_reactants_eV": {"covered": {"rev-vdW-DF2": 1.77, "r²SCAN+rVV10": 1.88, "optB88-vdW": 1.74, "RPBE": 1.77, "range": "0.14 eV, 8% of their mean size (0.14 eV without RPBE)"}}, "rates": {"about": "By transition-state theory, at kT/h over the highest in free energy of the top and the two sides, with no tunnelling, diffusion or count of equivalent paths. Where two fragments meet, a constant is per site, and is to be multiplied by both coverages. The adsorbate's atoms vibrate harmonically on a rigid slab, with imaginary modes and those under 50 cm⁻¹ raised to that, which understates the entropy of what is loosely bound. They leave out the layer's own vibrations and the entropy of its arrangements. The products apart have no energy here, so no rise to them is counted.", "°C": [200, 300, 400], "forward": {"rev-vdW-DF2_zero_point_change_to_the_top_eV": 0.0, "rev-vdW-DF2_prefactor_over_the_top_at_300_°C_per_s": "1.1e+13", "log10_rate_constant_per_s": {"rev-vdW-DF2": [-5.7, -2.4, -0.1], "r²SCAN+rVV10": [-7.0, -3.5, -1.0], "optB88-vdW": [-5.5, -2.2, 0.1], "RPBE": [-5.8, -2.5, -0.2], "range": [1.5, 1.3, 1.1], "range_without_RPBE": [1.5, 1.3, 1.1]}}}, "in_rev-vdW-DF2": {"apart": {"Ru(tmm)(CO)3*": "Ru to 3 Ru; C to 1 Ru (×2)", "O*": "O to 3 Ru"}, "along_the_path": {"before": {"eV_against_the_top_on_the_structures_mesh": -0.25, "parting_Ru1–C14_Å": 2.61, "forming_C14–O18_Å": 1.4, "bonded": "Ru to 3 Ru; C to 1 Ru; C to 2 Ru; O to 2 Ru"}, "top": {"eV_against_the_top_on_the_structures_mesh": 0.0, "parting_Ru1–C14_Å": 3.06, "forming_C14–O18_Å": 1.29, "bonded": "Ru to 3 Ru; C to 1 Ru; C to 2 Ru; O to 1 Ru"}, "after": {"eV_against_the_top_on_the_structures_mesh": -0.1, "parting_Ru1–C14_Å": 3.38, "forming_C14–O18_Å": 1.29, "bonded": "Ru to 3 Ru; C to 1 Ru (×2); O to 1 Ru"}}, "at_the_top": {"bonds_to_the_slab_Å": {"Ru1–Ru(s)": [2.76, 2.91, 2.91], "C12–Ru(s)": [2.14], "C14–Ru(s)": [2.31, 2.42], "O18–Ru(s)": [2.11]}, "own_bonds_Å": {"Ru1–C2": 2.42, "Ru1–C5": 2.09, "C2–C5": 1.45, "Ru1–C6": 2.28, "C5–C6": 1.42, "Ru1–C9": 2.23, "C5–C9": 1.43, "Ru1–C12": 1.97, "C12–O13": 1.18, "C14–O15": 1.21, "Ru1–C16": 1.89, "C16–O17": 1.15, "C14–O18": 1.29}, "bader_charge_e": -0.36, "bader_charges_e": {"Ru1": 0.62, "C2": -0.2, "C5": -0.06, "C6": -0.1, "C9": -0.08, "C12": 0.79, "O13": -1.08, "C14": 1.46, "O15": -1.06, "C16": 0.99, "O17": -1.07, "O18": -1.02}, "work_function_eV": {"the_layer_alone": 6.42, "with_it": 5.77}, "wavenumbers_cm-1": "176i 51 70 84 94 105 113 122 143 154 158 175 197 231 244 272 304 317 364 406 410 424 444 460 484 484 546 653 716 730 791 803 892 943 947 960 987 1025 1060 1073 1343 1359 1421 1465 1469 1685 1809 2022 3048 3053 3065 3144 3154 3167", "to_the_nearest_spectators_Å": ["H3–O(l) 2.22", "O18–O(l) 2.54", "C14–O(l) 2.77"]}}, "notes": ["Some of the clean face's values are from a cell of another width.", "The clean face's top is no saddle."], "doubts": ["Some of these results are doubtful; see the notes after them."], "notes_on_the_results": {"doubts": ["In rev-vdW-DF2 1 of 5 starts of Ru(tmm)(CO)3* on the clean face didn't stay as they were. The lowest of those became Ru(tmm)(CO)2* + CO*, 0.20 eV below the given state, which may be short-lived.", "The new bond has already formed in the minimum before this top. DFT didn't follow the way there, so the barrier may be too low."]}, "run_times": ["a search for a fragment's layers with the learned potential PET-MAD (137 atoms): 3,325 s on 16 vCPUs (AMD EPYC).", "anneals by molecular dynamics, and relaxations with a learned potential, and not DFT (116 atoms): 103 s on one shared H100.", "relaxations with a learned potential, and not DFT (116 atoms): 1 s on one shared H100.", "rev-vdW-DF2 relaxation of a slab in our DFT code, 4 runs (116 atoms): 72 to 121 s each on 16 vCPUs (AMD EPYC).", "rev-vdW-DF2 single point on a slab in our DFT code, with a search for lower electronic states, 4 runs (116 to 134 atoms): 77 to 1,242 s each on 16 vCPUs (AMD EPYC).", "a search for a fragment's poses with the learned potential PET-MAD (117 atoms): 906 s on 16 vCPUs (AMD EPYC).", "a search for a step's saddles with the learned potential PET-MAD, 4 runs (118 to 134 atoms): 2,245 to 5,293 s each on 16 vCPUs (AMD EPYC, Intel Xeon).", "a search for a fragment's poses among spectators with the learned potential PET-MAD (133 atoms): 1,175 s on 16 vCPUs (AMD EPYC).", "rev-vdW-DF2 search for a saddle and its ends in our DFT code, with the learned potential PET-MAD choosing the steps, 3 runs (134 atoms): 3,647 to 11,239 s each on 16 vCPUs (AMD EPYC).", "r²SCAN+rVV10 single point on a slab in our DFT code, with a search for lower electronic states, 2 runs (116 to 134 atoms): 572 to 1,369 s each on 16 vCPUs (AMD EPYC, Intel Xeon).", "optB88-vdW single point on a slab in our DFT code, with a search for lower electronic states, 2 runs (116 to 134 atoms): 109 to 221 s each on 16 vCPUs (AMD EPYC).", "RPBE single point on a slab in our DFT code, with a search for lower electronic states, 2 runs (116 to 134 atoms): 77 to 240 s each on 16 vCPUs (AMD EPYC, Intel Xeon).", "rev-vdW-DF2 relaxation of a held top in our DFT code, with the learned potential PET-MAD choosing the steps (134 atoms): 323 s on 16 vCPUs (AMD EPYC).", "rev-vdW-DF2 force constants of an adsorbate by finite differences in our DFT code, 3 runs (134 atoms): 1,995 to 6,380 s each on 16 vCPUs (Intel Xeon)."]}